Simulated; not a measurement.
{"formula": "SnO2", "space_group": "P4_2/mnm", "property": "point defect", "of": {"defect": "Cl on O's site"}, "method": {"name": "r²SCAN supercell at one k-point, searched from several starting structures in PBEsol, relaxed in VASP, given its energies by single points in our DFT code, corrected for its size, and set against HSE06's band edges, with VASP's changes of energy in a larger supercell of 144 atoms", "program": "VASP 6.6.1 for the supercells' structures, with our DFT code for their energies, our DFT code for the band edges and the permittivity, and pydefect 0.10.1 for the correction", "known_error": "Twenty donors' levels were 0.15 eV from measured ones on average, but the seven deeper than 0.1 eV were 0.4 off and the worst 1.4; formation energies were 0.5 eV off for Schottky and Frenkel pairs, nearly all in halides, and a like calculation of neutral oxygen vacancies was 0.8 eV off; those tests had no larger supercell. All those tests but the oxygen vacancies' had VASP's energies for the supercells, and not our DFT code's. The cells weren't relaxed again in our DFT code, which would usually change the energies only slightly."}, "notes": ["Charges from +1 to −1 were calculated, in a supercell of 72 atoms whose images lie 9.5 Å apart. There, at one mean-value k-point, away from Γ, VASP relaxed eight defect structures with PBEsol, and then, with r²SCAN, the best at each charge that the defect held. A relaxation stops, often at its first step in the second functional, once it is predicted to gain under 4 meV more in the first or 8 meV in the second, and that gain is counted. One that runs out of steps may have up to 50 meV left. The size correction (after Kumagai and Oba) uses a static permittivity of 9.6 to 11.9 by axis.", "The remaining notes are on the crystal's structure and ground state.", "The gap of an oxide of Zn, Cd, In or tetravalent Sn in r²SCAN is often half the real one."], "caution": "Some of these results are doubtful; see the notes after them.", "structure": {"cell": {"a": 4.76, "c": 3.201}, "sites": [["Sn", "2a", 0, 0, 0], ["O", "4f", 0.3059, 0.3059, 0]], "relaxed_in": "r²SCAN", "starting_structure": "a measured one from the Crystallography Open Database"}, "values": {"host_band_gap_eV": 2.84, "stable_charges": [1, 0], "further_charges_may_be_stable": true, "transition_levels": [{"charges": "+1/0", "above_valence_band_eV": 2.81, "below_conduction_band_eV": 0.02, "kind": "shallow donor"}], "formation_energy_with_fermi_level_at_valence_band_top_eV": {"+1": -0.15, "0": 2.67}, "formation_energy_with_fermi_level_in_mid_gap_eV": 1.27, "growth_for_these_energies": {"favours_the_defect": "most", "chemical_potentials_from_elements_at_0_K_eV": {"Cl": -1.71, "O": -2.8}, "in_equilibrium_with": ["solid SnCl₂ from the Materials Project"]}}, "measured": ["Measured on SnO2 (rutile, P42/mnm): defect level below the conduction band 0.12 eV (for Cl, donor)."], "ground_state": {"method": "r²SCAN", "program": "our DFT code", "energy_above_hull_meV_per_atom": 0, "magnetic_order": "none"}, "notes_on_the_results": {"notes": ["Aligned by the mean electrostatic potential, HSE06's valence-band top lies 0.90 eV below r²SCAN's, and its conduction-band bottom 0.15 eV above r²SCAN's, whose gap is 1.80 eV with the supercell's settings. These values leave out spin–orbit coupling, which hardly changes the ground state's gap. Unless it is said below, a deep level stays put while those edges move, so its depth changes by that edge's shift.", "The formation energies and levels are from single points in our DFT code with r²SCAN, at the same k-point, on the structures that VASP relaxed: the perfect cell's and the defect's at a charge of +1. The elements' energies are our DFT code's too, as the chemical potentials are. The structures, the spins, the orbitals that decide which states count, the band masses and the changes in the larger supercell are VASP's. So are r²SCAN's own gap and band edges above.", "With r²SCAN, VASP also relaxed the states that are stable or nearly so in a larger supercell, of 144 atoms whose images lie 13.5 Å apart, and corrected them likewise. That changed their energies by −0.05 eV at +1. The results include those changes, while the structures and any other state's energy are the first cell's. Counting from the valence-band top, the first cell alone gave (+1/0) shallow, about 0.025 eV from the conduction-band bottom by a hydrogen-like model.", "The level (+1/0) is shallow: no deeper state of its electron was found by a search that began in PBEsol, and a hydrogen-like model with a calculated band mass of 0.22 free-electron masses binds it by roughly 0.025 eV.", "At a charge of +1, it has 3 Sn at 2.33 to 2.38 Å and 1 O at 2.73 Å, where O had 3 Sn at 2.06 Å and 1 O at 2.61 Å.", "At a charge of −1 each of the search's usual starting structures that settled in PBEsol left the extra electrons in its conduction band, which lies too low, or just below it, in an orbital that reaches far from the defect. In the perfect supercell, the best of nine other k-points puts the lowest empty level 1.65 eV higher than the usual one does. So four distorted starting structures were relaxed again at that k-point, whose total energies can't be set against the usual one's. None gave a settled structure with those electrons localised below the usual k-point's conduction band. A DX centre isn't ruled out.", "Cl₂ and O₂ are taken as no richer than at 1000 K and 1 bar, and all else is at 0 K. With the Fermi level less than 0.15 eV above the valence-band top its energy is below zero, so it would form until it had pushed the Fermi level back.", "Only the nearest neighbours are listed, so longer bonds may be left out. HSE06 often makes so wide a gap too narrow, by a few tenths of an eV or, in the widest, by over 2 eV, so levels may lie further from one edge or both than is given, and one just inside the true gap may be missed. The edges' error also passes into the formation energies of charged states, and of those with a shallow or localised carrier."]}, "run_times": {"this_property": ["Our DFT code, r²SCAN single point, 3 runs: from 2 s (6 atoms, 175 k-points) to 22 s (72 atoms, 1 k-point, charged cell) on 4 vCPUs, summing to 37 s.", "Our DFT code, HSE06 single point (6 atoms, 175 k-points): 9 s on 16 vCPUs (AMD EPYC).", "Our DFT code, r²SCAN single point with band energies (6 atoms, 250 k-points, bands at 4 k-points): 5 s on 4 vCPUs (AMD EPYC).", "Our DFT code, r²SCAN DFPT Γ-point phonons, permittivity and Born charges with their ground state (6 atoms, 192 k-points, further k-points of its own for the field's response): 4 s on one H100 GPU.", "pydefect, finite-size charge corrections, 8 runs: 2 to 3 s each on 4 vCPUs (AMD EPYC), summing to 19 s.", "Its runs, timed or not, include those on the perfect crystal, and any on an element, but not those behind its hull of competing phases."]}}